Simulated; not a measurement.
{"formula": "RhAl6Si2", "space_group": "P-62m", "property": "plasma frequency and Fermi velocity", "method": {"name": "r²SCAN", "program": "The DFT code and BoltzTraP2 26.3.1", "known_error": "In our tests on 28 metals, its plasma frequencies missed the measured ones by 13% in the median and were mostly too high, most of all in the magnets Fe and FeSn, at 1.7 and 2.6 times the measured."}, "notes": ["BoltzTraP2 interpolated the bands from 140 irreducible k-points. The sums over the Fermi surface are at 300 K, without spin–orbit coupling. The plasma frequency is Drude's, unscreened. All electrons are taken to have one mean free path λ, which isn't calculated. Correlations that make electrons heavier are left out."], "values": {"plasma_frequency_eV": 5.3, "rms_fermi_velocity_1e5_m_per_s": 10.0, "resistivity_times_mean_free_path_1e-16_ohm_m2": 18.4, "lowest_plasma_frequency_eV": 4.24, "highest_plasma_frequency_eV": 6.96, "resistivity_times_mean_free_path_along_best_axis_1e-16_ohm_m2": 11.2, "resistivity_times_mean_free_path_along_worst_axis_1e-16_ohm_m2": 27.1}, "structure": {"cell": {"a": 6.65, "c": 3.709}, "sites": [["Rh", "1a", 0, 0, 0], ["Al", "3f", 0.3852, 0, 0], ["Al", "3g", 0.7433, 0, 0.5], ["Si", "2d", "1/3", "2/3", 0.5]], "relaxed_in": "r²SCAN", "starting_structure": "a calculated one from the Alexandria database"}, "ground_state": {"method": "r²SCAN", "program": "dft", "energy_above_hull_meV_per_atom": 70, "magnetic_order": "none"}, "notes_on_the_results": {"notes": ["The plasma frequency is 4.24 eV in the ab plane and 6.96 along c, with a root mean square of 5.30. On their own k-mesh, these sums have 0.17 states per eV and atom at the Fermi level.", "The resistivity times λ is 27.1 × 10⁻¹⁶ Ω m² in the ab plane and 11.2 along c, with a harmonic mean of 18.4."]}, "run_times": {"this_property": ["r²SCAN single point with band energies, 2 runs (9 atoms, 396 k-points): 11 s (bands at 56 k-points) and 13 s (bands at 140 k-points) on 4 vCPUs (AMD EPYC).", "r²SCAN single point with band energies (9 atoms, 396 k-points, bands at 320 k-points): 9 s on 16 vCPUs (AMD EPYC).", "BoltzTraP2, band interpolation and Boltzmann transport, 2 runs (9 atoms): 9 s (6 bands, 56 irreducible k-points) and 12 s (7 bands, 140 irreducible k-points) on 4 vCPUs (AMD EPYC).", "Together these used 5.4 vCPU-minutes."]}}